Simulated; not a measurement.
{"property": "XPS core-level shifts at a defect", "host": "cuprite Cu₂O", "formula": "Cu2O", "space_group": "Pn-3m", "defect": "a vacancy of O next to a vacancy of O", "symbol": "v_O–v_O(0)", "charge": 0, "series": ["Core-level shifts of the host's atoms around native defects in cuprite Cu₂O"], "method": "Every value is calculated by DFT, and not measured, in the plane-wave PAW program VASP 6.6.1. The cell has 120 sites, on a lattice from r²SCAN in our DFT code, with one mean-value k-point, a cutoff of 410 eV, a finer grid for the density than usual and the PAW files Cu and O. The start is the lowest state of this charge in an earlier search of many sites, shapes and spins, in r²SCAN and HSE06. Its relaxation is in the meta-GGA r²SCAN, as a closed shell. That state's bonds, charges and core levels are used to choose at most three atoms, within 5.5 Å of the defect. On that structure, r²SCAN, the screened hybrid HSE06 and the GGA PBEsol give each one's binding energy as the difference of two total energies (ΔSCF), without and with a whole core hole. Its electron leaves the cell, the valence electrons relax, and the atoms and the other core electrons are held. The hole has no spin, and there is no spin–orbit coupling. Such an energy holds a constant of the PAW file, so only its shift is given, from a reference in the same supercell. Our own code aligns each cell with the perfect one by its far atoms' core levels, and takes out the potential of a charged defect's images, as Kumagai and Oba's point charges (Phys. Rev. B 89, 195205) in the crystal's calculated static permittivity. Bader charges are from critic2, with the smooth valence density summed in the whole density's basins, so they can differ from all-electron ones. The warm-ups start from neutral atoms' density, which in a charged cell draws a harmless warning from VASP's mixer (BRMIX).", "definitions": "A positive shift is to a higher binding energy. It's that between two peaks of one sample, with one Fermi level, in the limit of few defects. A defect that moves the Fermi level also moves all the peaks together, which isn't counted. A charged defect's own potential is counted, with no screening by free carriers or by a nearby defect of the other sign. The initial-state part is from the Kohn–Sham core level in the ground state, and the screening part is the rest, which is negative where the electrons screen the hole better than at the reference. The final state is the one that an SCF with a closed shell reached, and there are no satellites, widths or intensities. Few atoms lie beside a dilute defect, so a shift doesn't show that its peak could be seen. A small v is a vacancy.", "lab_check": "This method missed its lab check, whose mark was a mean miss of 25%. On 36 shifts of a host's atom with one or two known bonds changed, r²SCAN's mean miss was 0.63 eV, or 56% of the measured shifts' mean size (59% in HSE06 and 52% in PBEsol). Of the 34 that were measured at 0.3 eV or more, it gave 33 the right sign and 1 almost no shift, but it gave the smaller shift of Si–H in silicon the wrong sign. All are lines of O, C, Si, Ge or As, so no metal's line was checked, and none was measured at a lone defect in a bulk crystal. They are of the same bond at a surface, at an interface or in a film, where its strain, screening and charge differ. Our shift was too large in 13 of the 14 where our defect was charged (mostly O–H), and too small in 15 of the 22 where it was neutral. On 6 shifts between two forms of a guest, mostly in heavily doped or implanted samples, r²SCAN's mean miss was 2.55 eV (89%), with every sign right. Most of that miss is from two shifts in SiO₂ between forms of opposite charge, which it made about 2.5 times too large.", "known_error": "In our tests in r²SCAN, a cell about twice as large moved 35 shifts at 16 charged defects by a mean 0.02 eV (1.5% of their mean size) and at most 0.08, and 12 shifts at 6 neutral ones by a mean 0.04 eV (6%) and at most 0.15, at a deep defect in silicon. A cutoff of 600 eV with harder PAW files for the light elements moved 20 shifts by a mean 0.01 eV (0.7%). Like atoms' core levels in the perfect cells differ by up to 0.04 eV, and mostly by under 0.01, so a shift of under 0.1 eV means little. Searching 61 defects again, with three times the random moves, found a lower state at 7 of their 183 stable charges (4%).", "notes": ["Any electrons in the empty site are counted in its neighbours' Bader charges, and can be shared out unevenly among like atoms, so only their sum is reliable."], "lines": [{"line": "Cu 2p", "atom": "Cu1", "which": "the Cu whose bonds the defect changes most, or one of several such, which is on or near a site of its own, 1.5 Å from the nearest part of the defect", "neighbours_in_r²SCAN": "1 O at 1.96 Å and 3 Cu at 2.45 to 2.46 Å", "Bader_charge_in_r²SCAN_e": 0.24, "against": "the line of Cu in the perfect crystal", "note": "With the hole the far atoms feel only part of the charge that they do of a hole in the perfect crystal (75% in HSE06 and 74% in PBEsol). So some charge may have fallen towards that hole, or another final state may lie close by, and this shift is less sure.", "shift_eV": {"r²SCAN": -0.08, "HSE06": -0.06, "PBEsol": -0.11}, "agreement_between_methods": "The three methods don't settle the sign, as at least one is within 0.1 eV of zero. They span 0.05 eV.", "parts_in_r²SCAN_eV": {"initial_state": -0.11, "screening": 0.03}, "alignment_and_images_included_in_r²SCAN_eV": -0.09, "reference_sites_in_r²SCAN": [{"neighbours": "2 O at 1.84 Å", "Bader_charge_e": 0.55}]}, {"line": "O 1s", "atom": "O12", "which": "of the O at and around the defect, the one with the largest initial-state shift, which is on or near a site of its own, 3.4 Å from the nearest part of the defect", "neighbours_in_r²SCAN": "4 Cu at 1.86 to 1.96 Å", "Bader_charge_in_r²SCAN_e": -1.11, "against": "the line of O in the perfect crystal", "shift_eV": {"r²SCAN": -0.37, "HSE06": -0.37, "PBEsol": -0.36}, "agreement_between_methods": "The three methods agree on the sign. They span 0.01 eV, or 3% of their mean size.", "parts_in_r²SCAN_eV": {"initial_state": -0.2, "screening": -0.17}, "alignment_and_images_included_in_r²SCAN_eV": -0.09, "reference_sites_in_r²SCAN": [{"neighbours": "4 Cu at 1.84 Å", "Bader_charge_e": -1.1}]}], "structure_in_r²SCAN": {"shape": "A 4-fold site of O is empty. A 4-fold site of O is empty. The two empty sites are 3.68 Å apart. Of the host's other atoms, these have drawn together: Cu–Cu from 3.00 to 2.46 Å, Cu–Cu from 3.00 to 2.41 Å, Cu–Cu from 3.00 to 2.41 Å, Cu–Cu from 3.00 to 2.46 Å and Cu–Cu from 3.00 to 2.45 Å, and 7 more pairs.", "largest_force_eV_per_Å": 0.03, "triplet_above_the_closed_shell_at_this_structure_and_k_point_eV": 1.02, "nearest_and_most_shifted_atoms": {"columns": "atom, x, y and z (Å from the defect's middle), Bader charge (e), and initial-state shift (eV; Cu 2p and O 1s) from its own site in the perfect crystal, or for one of the defect's own atoms from its reference", "rows": ["Cu1 1.915 1.899 -1.891 +0.24 -0.11", "Cu2 -1.914 -1.900 1.892 +0.24 -0.11", "Cu3 0.166 1.862 -0.163 +0.25 +0.02", "Cu4 -0.171 -0.167 1.872 +0.25 +0.05", "Cu5 0.171 0.166 -1.875 +0.25 +0.05", "Cu6 -0.164 -1.865 0.162 +0.25 +0.02", "Cu7 -1.870 -0.162 0.159 +0.25 +0.05", "Cu8 1.872 0.162 -0.160 +0.25 +0.05", "Cu9 2.021 2.029 2.062 +0.56 +0.09", "Cu10 -2.021 -2.031 -2.065 +0.56 +0.09", "O11 3.060 3.069 -2.964 -1.11 -0.20", "O12 -3.060 -3.069 2.964 -1.11 -0.20", "Cu13 2.068 -2.023 2.025 +0.56 +0.10", "Cu14 -2.070 2.023 -2.028 +0.56 +0.09", "Cu15 -2.014 2.077 2.018 +0.56 +0.07", "Cu16 2.019 -2.077 -2.020 +0.56 +0.07", "O17 -0.907 3.060 0.910 -1.10 -0.15", "O18 0.910 -3.060 -0.913 -1.10 -0.15", "O19 0.912 0.924 3.050 -1.10 -0.14", "O20 -0.913 -0.925 -3.052 -1.10 -0.14", "O21 3.056 -0.917 0.920 -1.10 -0.14", "O22 -3.058 0.917 -0.921 -1.10 -0.14"]}, "primitive_cell_Å": ["4.2470 0.0000 0.0000", "0.0000 4.2470 0.0000", "0.0000 0.0000 4.2470"], "supercell_matrix": [[-2, 1, 2], [2, -2, 1], [2, 1, 2]], "nearest_image_Å": 12.7}, "run_times": ["r²SCAN relaxation in VASP, with core levels and a triplet's single point (118 atoms): 1,272 s on 16 vCPUs (Intel Xeon).", "r²SCAN relaxation of the perfect cell in VASP, with core levels (120 atoms): 454 s on 16 vCPUs (AMD EPYC).", "r²SCAN single point in VASP, and its Bader charges in critic2, 2 runs (118 to 120 atoms): 458 to 474 s each on 16 vCPUs (AMD EPYC, Intel Xeon).", "r²SCAN single points without a core hole and with each, in VASP, from a semilocal warm-up, 3 runs (118 to 120 atoms): 741 to 1,169 s each on 16 vCPUs (AMD EPYC).", "HSE06 single point without a core hole, in VASP, from a semilocal warm-up, 2 runs (118 to 120 atoms): 1,772 to 2,066 s each on 16 vCPUs (AMD EPYC).", "HSE06 single point with a core hole, in VASP, from a semilocal warm-up, 4 runs (118 to 120 atoms): 1,105 to 2,310 s each on 16 vCPUs (AMD EPYC, Intel Xeon).", "PBEsol single points without a core hole and with each, in VASP, from a semilocal warm-up, 3 runs (118 to 120 atoms): 308 to 1,497 s each on 16 vCPUs (AMD EPYC, Intel Xeon).", "PBEsol single point without a core hole, in VASP, from a semilocal warm-up (120 atoms): 175 s on 16 vCPUs (AMD EPYC)."]}